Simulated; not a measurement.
{"formula": "TiFe4Al3", "space_group": "P4/mmm", "property": "magnetic ground state among collinear orders", "method": {"name": "r²SCAN", "program": "dft", "known_error": "On metals of V to Ni other than oxides and halides in our tests, it told rightly whether a magnet has a net moment or is an antiferromagnet in 82 of 96, made strong magnets' net moments 14% too large on average, and gave moments to 13 of 22 that have no magnetic order. Its competing phases and elements may have used any of our builds. Put on one zero, their energies agreed within 0.13 meV per atom in nine of ten, but about one magnetic run in fifty ended in another state."}, "notes": ["The moments are spins alone, and a site's is that within a sphere whose radius is about 0.4 of its atom's shortest bond.", "A label such as Fe1 counts that element's sites, in the structure's order.", "r²SCAN puts the magnetic metals Cr, Fe and Co too low in energy beside many of their compounds, so one that has been made can seem unstable, most of all where that element is among its competing phases.", "Plain r²SCAN's moments in the antiferromagnetic metals that we tested were about right where the measured ones are large, but 1 to 2 μB too high where those are about 2 μB or less. Plain r²SCAN also gives moments, small or large, to many metals that have no magnetic order."], "caution": "Some of these results are doubtful; see the notes after them.", "structure": {"cell": {"a": 2.972, "c": 11.157}, "sites": [["Ti", "1a", 0, 0, 0], ["Fe", "2h", 0.5, 0.5, 0.13], ["Fe", "2h", 0.5, 0.5, 0.3832], ["Al", "1b", 0, 0, 0.5], ["Al", "2g", 0, 0, 0.2498]], "relaxed_in": "r²SCAN", "starting_structure": "a calculated one from the Alexandria database"}, "values": {"magnetic_order": "antiferromagnetic", "kind_of_order_is_decided_in_this_method": true, "net_moment_μB_per_formula_unit": 0.0, "site_moments_μB": {"Fe1": [0.45, -0.45], "Fe2": [2.15, -2.15]}, "list_of_orders": [{"order": "the ground state's order (spins opposed in none of the Fe2–Fe2 pairs at 2.64 Å, half at 2.97 Å and none at 8.50 Å)", "energy_meV_per_magnetic_atom": -64}, {"order": "spins opposed in none of the Fe2–Fe2 pairs at 2.64 Å, half at 2.97 Å and all at 8.50 Å", "energy_meV_per_magnetic_atom": -62}, {"order": "spins opposed in none of the Fe2–Fe2 pairs at 2.64 Å, all at 2.97 Å and none at 8.50 Å", "energy_meV_per_magnetic_atom": -61}, {"order": "spins opposed in none of the Fe2–Fe2 pairs at 2.64 Å, all at 2.97 Å and all at 8.50 Å", "energy_meV_per_magnetic_atom": -59}, {"order": "parallel spins", "energy_meV_per_magnetic_atom": 0}, {"order": "spins opposed in all of the Fe2–Fe2 pairs at 2.64 Å, half at 2.97 Å and all at 8.50 Å", "energy_meV_per_magnetic_atom": 26}]}, "ground_state": {"method": "r²SCAN", "program": "dft", "energy_above_hull_meV_per_atom": 93}, "notes_on_the_results": {"notes": ["By their coarse meshes of k-points, the list's energies can be several meV off.", "Spins are parallel out to 2.61 Å, and opposed in half of the Fe2–Fe2 pairs at 2.97 Å and in half at 3.95 Å. That leaves out the Fe atoms with smaller moments. The spins form alternating (100) layers, 3.0 Å apart.", "This is the lowest state found from 31 collinear starts. The list's distances and energies, per magnetic atom, are from rougher runs with fewer k-points, on the structure relaxed from parallel spins. With the two compared states relaxed and with the full k-points, this state lies 66 meV per magnetic atom below parallel spins. The list leaves out further states, from −2.2 up. The atoms that count as magnetic here are half of the Fe.", "In its magnetic order, a distortion strains the crystal by up to 0.2%, which is averaged out in the structure that is given."]}}